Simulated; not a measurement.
{"subject": "AlP with Sn on 6.25% of the Al sites (1.5×10²¹ cm⁻³)", "series": ["Dopants on 6.25% of the Al sites of AlP (1.5×10²¹ cm⁻³)", "Sn on Al in AlP"], "host": {"name": "AlP", "space_group": "F-43m", "conventional_vectors_ang": {"a": [5.478, 0.0, 0.0], "b": [0.0, 5.478, 0.0], "c": [0.0, 0.0, 5.478]}, "about": "Its lattice was relaxed beforehand in our DFT code, with r²SCAN.", "conduction_edge_at": "X", "valence_edge_at": "Γ"}, "cell": {"about": "One neutral dopant in a periodic cell with the undoped lattice, so the dopants form an ordered array, all of them substitutional, with no pairs, clusters or compensating defects. It doesn't show whether so much can be dissolved, or how much of it would be active in a real sample. In particular, one neutral dopant can't form a negative DX centre by taking another's electron.", "formula": "Al15P16Sn", "nearest_dopants_apart_ang": 9.5, "vectors_ang": [[-5.478, 5.478, 5.478], [5.478, -5.478, 5.478], [5.478, 5.478, -5.478]]}, "structure": {"method": "r²SCAN in VASP 6.6.1 (our patched build), on a k-mesh of 3×3×3, through Γ, with our own optimiser. PBEsol first relaxed 6 starts with no symmetry in a cell of 64 atoms: the dopant on its site, with its neighbours moved out or in, with a bond broken in either of two ways, and shaken. r²SCAN then relaxed the lowest few there, each with the symmetry that it nearly had, and the best once more with no symmetry and a bond stretched. The lowest, and up to three others that might be lower at this concentration, were then relaxed in this cell. A form with less symmetry is taken only if it's lower by about 0.03 eV. In r²SCAN, a dopant whose valence differs from the replaced atom's began with a moment, and unless one is given lost it, or was lower without it. A hybrid's own relaxation, which wasn't run, might trap a carrier that this leaves free. On a k-mesh of 6×6×6, shifted off Γ, the best form's forces were large, so it was relaxed again there.", "site": "Al site, beside 4 P", "point_group": "-43m", "keeps_the_site's_symmetry": true, "dopant's_move_ang": 0.0, "bonds_ang": ["P 2.517", "P 2.517", "P 2.517", "P 2.517"], "the_replaced_atom's_bonds_ang": ["P 2.372", "P 2.372", "P 2.372", "P 2.372"], "atoms_near_the_dopant_ang": ["Sn 0.000 0.000 0.000", "P 1.453 -1.453 -1.453", "P -1.453 1.453 -1.453", "P -1.453 -1.453 1.453", "P 1.453 1.453 1.453", "Al 0.016 -2.770 2.770", "Al 0.016 2.770 -2.770", "Al -2.770 0.016 2.770", "Al 2.770 2.770 -0.016", "Al 2.770 -0.016 2.770", "Al -2.770 2.770 0.016", "Al -0.016 2.770 2.770", "Al -0.016 -2.770 -2.770", "Al 2.770 0.016 -2.770", "Al 2.770 -2.770 0.016", "Al -2.770 -0.016 -2.770", "Al -2.770 -2.770 -0.016"]}, "lattice_strain": {"method": "r²SCAN in VASP 6.6.1 (our patched build): the doped cell's stress, less the undoped cell's and corrected for the plane waves' cutoff and the forces left on its atoms, over the host's stiffness. This is the strain that would free the cell, to first order, averaged over the dopant's orientations. It includes the free carriers' own effect. The bands below are at the undoped lattice, and the gap's further change is the undoped host's under this strain, in r²SCAN.", "known_error": "Against measured lattices, for 17 dopants in Si, Ge, diamond, GaAs, GaSb and two oxides, the median error in the strain over the dopants' density was 0.25 Å³, or 9%, with every sign right, which passed our check. In those oxides, Nb's in SrTiO₃ was 1% too large, and Sn's in In₂O₃ 37% too small. It has no layered host.", "mean_linear_strain_percent": 0.351, "linear_strain_over_the_dopants'_density_ang3": 2.31, "gap's_further_change_eV": 0.019}, "bands": {"method": "Each method is a self-consistent run in VASP 6.6.1 (our patched build) on the structure above, with a Gaussian smearing of 0.08 eV and no spin–orbit coupling. Our own script unfolds its orbitals by projecting them on the host's Bloch states. A doped cell's band edge is where most of the weight of the host's edge state has gone, so the dopant's own states may lie in the gap beyond it. Where the dopant splits degenerate states, an edge or valley is the mean of those that fold onto one k-point of the cell. Changes are from the same cell with no dopant, and an edge's own shift is against the mean potential at the cores of the host's atoms beyond the dopant's neighbours. A share on an atom is that of the weight within all the atoms' spheres. Carriers count as free where over half of their orbital (or 35%, if that gives a whole number of them) lies on the host's few states nearest the edge, or nearly all on its nearest dozen, and the edge itself holds some. Two filled orbitals that share one such state evenly count as one. The plane waves reach 330 eV, with the PAW files Al_GW, P_GW and Sn_d. The undoped host's Fermi surface for that many carriers comes from fine k-meshes of its primitive cell, in the same method, at 0 K, and gives the rigid bands' values. The unfolded band's shift and slope at 2 pairs of k-points then give the values with the dopant, and those with the same carriers in a uniform background in its place. Those points lie away from the array's Bragg planes, on HSE06's surface for the nearest of 0.5, 1, 2 or 3 carriers in the cell. An ordered array also slows an orbital just by mixing in the host's states that it folds nearby, as a random alloy wouldn't. So the slope is divided by that which the same mixture of up to 14 of the nearest would have in the rigid bands. The Fermi level and the edges keep the array's repulsion between those states, except among nearly level ones, whose mean is taken. The optical mass is ne²/ε₀ωp², with ωp unscreened, so a measured plasma edge lies lower by about √ε∞. It has no enhancement by phonons. None of these functionals has the carriers' dynamical screening, which narrows a real doped crystal's gap, and only the hybrid has part of their exchange.", "known_error": "The masses missed our check against measured plasma energies: for 10 pairs of host and dopant, HSE06's median error was 32%, and the meta-GGAs' 19 to 34%. In HSE06, Mo in In₂O₃ got no mass, and counts as a miss. P in Ge was within 1%, Sn in In₂O₃ about 10% too light, C in GaAs 45% too heavy, and Nb in SrTiO₃ 65% too light. Two labs' masses for Al in ZnO themselves differ by a factor of 1.8. The rise of the absorption edge, or of the Fermi level over the valence edge, missed our check: for 10 donors in oxides and GaN, HSE06's was always above the measured one, by a median of 0.24 eV, or 82%, and the meta-GGAs' by 0.23 to 0.29 eV. It had the right order in 39 of the 41 pairs of one lab's samples that differ by over 0.05 eV. The gap's narrowing by carriers missed our check: for Si in β-Ga₂O₃ and Zn in GaAs, HSE06 gave only about 12% of that inferred from measurements, and the meta-GGAs about 5%. In our tests on F in ZnO and Al in Si, a cutoff of 620 eV with finer grids moved the meta-GGAs' change of gap, Fermi level and mass by at most 1%. For Al in 54 atoms of Si, a finer k-mesh moved HSE06's by 3%, 1% and under 1%. The array's shape matters. For 147 dopants in two shapes of cell, scaled to one concentration, r²SCAN's change of gap differed by a median of 0.012 eV (28% of it), and for one in ten by over 0.04 eV, or more than its own size. Between two shapes of cell, for 120 donors and acceptors in r²SCAN, the dopant's effect on the Fermi level differed by a median of 0.006 eV (2% of its depth), and for one in ten by over 0.04 eV (9%). Its effect on the mass differed by under 4% of the mass for nine in ten.", "HSE06, a screened hybrid": {"k_mesh": "2×2×2, shifted off Γ", "spin": "It was run without spin.", "outcome": "Each dopant gives 1 free electron to the host's conduction band, or 1.5×10²¹ cm⁻³.", "undoped_gap_eV": 2.284, "gap_change_eV": -0.07, "conduction_edge": {"shift_eV": -0.15, "weight_kept_percent": 99, "on_the_dopant_percent": 7.9}, "valence_edge": {"shift_eV": -0.08, "weight_kept_percent": 98, "on_the_dopant_percent": 1.7}, "free_electrons": {"with_the_dopant": {"fermi_level_above_the_conduction_edge_eV": 0.496, "fermi_level_above_the_valence_edge_eV": 2.71, "optical_mass_in_electron_masses": 0.459, "unscreened_plasma_energy_eV": 2.14}, "undoped_in_a_uniform_background": {"gap_change_eV": -0.074, "fermi_level_above_the_conduction_edge_eV": 0.548, "optical_mass_in_electron_masses": 0.432, "unscreened_plasma_energy_eV": 2.2}, "undoped_with_rigid_bands": {"fermi_level_above_the_conduction_edge_eV": 0.534, "optical_mass_in_electron_masses": 0.443, "unscreened_plasma_energy_eV": 2.18, "states_at_the_fermi_level_per_eV_cm3": 5.2e+21}}, "band_at_the_fermi_surface": {"slope_over_the_undoped_band's": 0.96, "at_each_pair_of_k_points": [0.94, 0.98], "with_only_the_seven_nearest_put_down_to_the_array": 0.95, "with_the_array's_own_slowing": 0.94, "weight_kept_percent": 94, "on_the_dopant_percent": 13.0, "mostly_in_its_shell": "s", "on_the_replaced_atom_when_undoped_percent": 3.6}, "notes": ["The dopant's effect on the Fermi level's depth is uncertain, as another method's note shows."]}, "r²SCAN, a meta-GGA": {"k_mesh": "6×6×6, shifted off Γ", "spin": "It was started with a moment, and lost it.", "outcome": "Each dopant gives 1 free electron to the host's conduction band, or 1.5×10²¹ cm⁻³.", "undoped_gap_eV": 1.933, "gap_change_eV": -0.023, "conduction_edge": {"shift_eV": -0.098, "weight_kept_percent": 99, "on_the_dopant_percent": 8.3}, "valence_edge": {"shift_eV": -0.074, "weight_kept_percent": 98, "on_the_dopant_percent": 1.6}, "free_electrons": {"with_the_dopant": {"fermi_level_above_the_conduction_edge_eV": 0.461, "fermi_level_above_the_valence_edge_eV": 2.371, "optical_mass_in_electron_masses": 0.494, "unscreened_plasma_energy_eV": 2.06}, "undoped_in_a_uniform_background": {"gap_change_eV": -0.021, "fermi_level_above_the_conduction_edge_eV": 0.521, "optical_mass_in_electron_masses": 0.454, "unscreened_plasma_energy_eV": 2.15}, "undoped_with_rigid_bands": {"fermi_level_above_the_conduction_edge_eV": 0.517, "optical_mass_in_electron_masses": 0.457, "unscreened_plasma_energy_eV": 2.14, "states_at_the_fermi_level_per_eV_cm3": 5.4e+21}, "rigid_bands'_change_with_spin_orbit_coupling": {"fermi_level's_depth_eV": 0.0, "optical_mass_percent": 0}}, "band_at_the_fermi_surface": {"slope_over_the_undoped_band's": 0.92, "at_each_pair_of_k_points": [0.9, 0.94], "with_only_the_seven_nearest_put_down_to_the_array": 0.9, "with_the_array's_own_slowing": 0.88, "weight_kept_percent": 89, "on_the_dopant_percent": 15.0, "mostly_in_its_shell": "s", "on_the_replaced_atom_when_undoped_percent": 3.6}, "notes": ["The dopant's effect on the Fermi level's depth is uncertain. Against the uniform background it's -0.06 eV by the sampled k-points, but -0.10 eV by the two cells' own k-meshes, of a depth of 0.46 eV."]}, "TASK, a meta-GGA made for band gaps": {"k_mesh": "6×6×6, shifted off Γ", "spin": "It was started with a moment, and lost it.", "outcome": "Each dopant gives 1 free electron to the host's conduction band, or 1.5×10²¹ cm⁻³.", "undoped_gap_eV": 2.491, "gap_change_eV": -0.072, "conduction_edge": {"shift_eV": -0.141, "weight_kept_percent": 99, "on_the_dopant_percent": 8.5}, "valence_edge": {"shift_eV": -0.069, "weight_kept_percent": 99, "on_the_dopant_percent": 1.7}, "free_electrons": {"with_the_dopant": {"fermi_level_above_the_conduction_edge_eV": 0.45, "fermi_level_above_the_valence_edge_eV": 2.87, "optical_mass_in_electron_masses": 0.533, "unscreened_plasma_energy_eV": 1.98}, "undoped_in_a_uniform_background": {"gap_change_eV": -0.093, "fermi_level_above_the_conduction_edge_eV": 0.567, "optical_mass_in_electron_masses": 0.426, "unscreened_plasma_energy_eV": 2.22}, "undoped_with_rigid_bands": {"fermi_level_above_the_conduction_edge_eV": 0.55, "optical_mass_in_electron_masses": 0.438, "unscreened_plasma_energy_eV": 2.19, "states_at_the_fermi_level_per_eV_cm3": 5.1e+21}}, "band_at_the_fermi_surface": {"slope_over_the_undoped_band's": 0.82, "at_each_pair_of_k_points": [0.82, 0.82], "with_only_the_seven_nearest_put_down_to_the_array": 0.73, "with_the_array's_own_slowing": 0.65, "weight_kept_percent": 62, "on_the_dopant_percent": 21.0, "mostly_in_its_shell": "s", "on_the_replaced_atom_when_undoped_percent": 3.4}, "notes": ["The dopant's effect on the Fermi level's depth is uncertain. Against the uniform background it's -0.12 eV by the sampled k-points, but -0.19 eV by the two cells' own k-meshes, of a depth of 0.45 eV.", "The mass with the dopant is rough, and may change much with the cell, since the band keeps only 62% of its weight at the sampled k-points."]}, "LAK, a meta-GGA made for gaps and bonding": {"k_mesh": "6×6×6, shifted off Γ", "spin": "It was started with a moment, and lost it.", "outcome": "Each dopant gives 1 free electron to the host's conduction band, or 1.5×10²¹ cm⁻³.", "undoped_gap_eV": 2.399, "gap_change_eV": -0.027, "conduction_edge": {"shift_eV": -0.102, "weight_kept_percent": 99, "on_the_dopant_percent": 8.9}, "valence_edge": {"shift_eV": -0.075, "weight_kept_percent": 99, "on_the_dopant_percent": 1.8}, "free_electrons": {"with_the_dopant": {"fermi_level_above_the_conduction_edge_eV": 0.41, "fermi_level_above_the_valence_edge_eV": 2.782, "optical_mass_in_electron_masses": 0.535, "unscreened_plasma_energy_eV": 1.98}, "undoped_in_a_uniform_background": {"gap_change_eV": -0.013, "fermi_level_above_the_conduction_edge_eV": 0.479, "optical_mass_in_electron_masses": 0.482, "unscreened_plasma_energy_eV": 2.09}, "undoped_with_rigid_bands": {"fermi_level_above_the_conduction_edge_eV": 0.477, "optical_mass_in_electron_masses": 0.483, "unscreened_plasma_energy_eV": 2.08, "states_at_the_fermi_level_per_eV_cm3": 5.8e+21}}, "band_at_the_fermi_surface": {"slope_over_the_undoped_band's": 0.9, "at_each_pair_of_k_points": [0.88, 0.92], "with_only_the_seven_nearest_put_down_to_the_array": 0.87, "with_the_array's_own_slowing": 0.84, "weight_kept_percent": 82, "on_the_dopant_percent": 17.0, "mostly_in_its_shell": "s", "on_the_replaced_atom_when_undoped_percent": 3.6}, "notes": ["The dopant's effect on the Fermi level's depth is uncertain. Against the uniform background it's -0.07 eV by the sampled k-points, but -0.11 eV by the two cells' own k-meshes, of a depth of 0.41 eV."]}, "agreement": "The methods agree on the number of free carriers. At the undoped lattice the gap narrows in HSE06, r²SCAN, TASK and LAK. Against the rigid bands', the optical mass changes by no more than 8% in HSE06, and rises in r²SCAN, TASK and LAK. That difference may be due to the correction for the array, rather than to the functionals."}, "run_times": ["PBEsol relaxation of a doped cell in VASP, 6 runs (64 atoms): 215 to 355 s each on 8 vCPUs (AMD EPYC, Intel Xeon).", "r²SCAN relaxation of a doped cell in VASP, 2 runs (32 to 64 atoms): 276 to 298 s each on 16 vCPUs (AMD EPYC, Intel Xeon).", "r²SCAN relaxation of a doped cell in VASP (64 atoms): 768 s on 32 vCPUs (AMD EPYC).", "r²SCAN relaxation of a doped cell in VASP, 2 runs (32 atoms): 156 to 249 s each on 8 vCPUs (AMD EPYC).", "r²SCAN bands of the doped cell in VASP (32 atoms): 380 s on 8 vCPUs (AMD EPYC).", "r²SCAN stress of the doped cell in VASP, 2 runs (32 atoms): 653 to 802 s each on 8 vCPUs (AMD EPYC, Intel Xeon).", "r²SCAN stress of the undoped cell in VASP (32 atoms): 349 s on 8 vCPUs (AMD EPYC).", "r²SCAN bands of the doped cell in VASP (32 atoms): 437 s on 16 vCPUs (AMD EPYC).", "r²SCAN bands of the undoped cell in VASP (32 atoms): 328 s on 8 vCPUs (AMD EPYC).", "r²SCAN bands of the undoped cell with carriers in a uniform background in VASP (32 atoms): 290 s on 8 vCPUs (AMD EPYC).", "TASK bands of the doped cell in VASP (32 atoms): 387 s on 16 vCPUs (Intel Xeon).", "TASK bands of the undoped cell in VASP (32 atoms): 329 s on 8 vCPUs (AMD EPYC).", "TASK bands of the undoped cell with carriers in a uniform background in VASP (32 atoms): 254 s on 8 vCPUs (AMD EPYC).", "LAK bands of the doped cell in VASP (32 atoms): 477 s on 16 vCPUs (AMD EPYC).", "LAK bands of the undoped cell in VASP (32 atoms): 335 s on 8 vCPUs (AMD EPYC).", "LAK bands of the undoped cell with carriers in a uniform background in VASP (32 atoms): 337 s on 8 vCPUs (AMD EPYC).", "HSE06 bands of the doped cell in VASP (32 atoms): 417 s on 16 vCPUs (AMD EPYC).", "HSE06 bands of the undoped cell in VASP (32 atoms): 320 s on 16 vCPUs (AMD EPYC).", "HSE06 bands of the undoped cell with carriers in a uniform background in VASP (32 atoms): 334 s on 16 vCPUs (Intel Xeon)."]}